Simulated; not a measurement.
{"step": "the O vacancy + H₂ → 2 H on its cations", "site": "a vacancy of O", "place": "2.7 Å into the amorphous HfO₂ from interface 1, amorphous HfO₂ under amorphous SiO₂", "stack": "amorphous HfO₂ on amorphous SiO₂", "series": ["the reactions of one O vacancy (at O80, a vacancy of O) in a stack of amorphous HfO₂ on amorphous SiO₂, by the reagent", "the step the O vacancy + H₂ → 2 H on its cations, at the O vacancy of amorphous HfO₂ in a stack of amorphous HfO₂ on amorphous SiO₂, by its depth at interface 1, amorphous HfO₂ under amorphous SiO₂"], "model": "The clean cell has 225 atoms and is 11.0 × 11.0 Å in the plane. It repeats 12 Å of amorphous HfO₂ and 12 Å of amorphous SiO₂, with no vacuum. The periodic stack has 12 Å of amorphous HfO₂ and 12 Å of amorphous SiO₂, with two abrupt interfaces and no hydrogen. Both glasses were melted and quenched together, with walls to keep their cations from mixing, on the learned potential NEP89, and then annealed on the learned potential PET-MAD, while a restraint kept the layers from polarising along the normal. This one was chosen from 12 that r²SCAN relaxed, by their energies, gaps, built-in fields and odd coordinations. r²SCAN aged it by keeping whichever of 441 local disturbances lowered it, and relaxed its atoms and its period at a fixed area. It is one model of many possible local structures.", "method": "Plane-wave PAW DFT in our DFT code, with waves that fade out about a cutoff of 510 eV and end at 561, the one k-point (¼, ¼, ¼) and 0.01 eV of Gaussian smearing. A model of springs sketched routes for this step, with its possible partners and the sides from which they meet. PET-MAD and another learned potential followed those, and proposed 2 routes. The meta-GGA r²SCAN took a single point at each one's top, and relaxed the ends of the lowest 1, with all atoms free in a fixed lattice. It ran a climbing-image nudged elastic band of five inner images on 1 of them. The screened hybrid HSE06 then relaxed that route's ends and band again. The values in the double range-separated hybrid HISS are single points on HSE06's structures. The values in r²SCAN+rVV10 and the GGA RPBE are single points on r²SCAN's structures. The periodic images of each stage's fitted dipole are removed by this study's own model of layered dielectrics. Every functional's start, top and end were solved with a search for lower electronic states. This is one step at one site of one model, and another mechanism can be lower. The energies have no vibrations, tunnelling or temperature.", "known_errors": "Against 10 measured activation energies of H₂'s reaction with dangling bonds and of the H's loss, with zero-point terms, HSE06 was 0.35 eV off on average (16% of their size). That missed our marks, but beat predicting no change between like cases. The others' mean misses were: HISS 0.36 eV (17%), r²SCAN 0.39 eV (18%). At the Si and Ge of a channel, its barriers counted from H₂ in the gas were on average 0.33 eV too low (21%), and its energies to free an H atom 0.48 eV too high (18%). Some of the measured barriers count from H₂ dissolved in the oxide, which could move that first error by 0.1 eV (6%) either way. Those are all in Si, SiGe, SiC or SiO₂, and no other material's, passivant's or step's energy was checked. In 162 cases drawn at random, a wider search from another seed found a top over 0.1 eV lower in r²SCAN for 11, by up to 1.05 eV (65% of its barrier). In 124 cases, VASP's r²SCAN barrier on the same structures differed by 0.01 eV on average (0.9%). A site alone was relaxed once from the clean stack's structure, with no search for lower forms. ", "notes": ["In HSE06 the program warned that an end may lie above its minimum, which would make the barrier from it too low.", "In HSE06 the path from the start has to climb at least 0.50 eV out of a well past the top, which is more than its barrier. So no rate is given that way.", "In HSE06 the path passes a well of at least 0.50 eV, so it is more than one step, and only one of its tops was climbed.", "In HSE06 the path dips at least 0.13 eV under its end on that side of the top, so the barrier from that dip is higher."], "conventions": "The reaction energy is the end's less the start's. Each is this route's own local minimum, with the reactants or the products side by side, and their lowest form can lie well under it. Atoms keep their numbers in the clean stack, but for added ones and the site's own H, which follow those, and z runs across the layers. Each near atom is given in one periodic image, so a bond may cross the cell's edge. An IAO charge is an atom's charge in our DFT code's intrinsic atomic orbitals.", "bonds_in_HSE06": {"broken": ["Hf3–O97", "Hf35–O120", "H226–H227"], "formed": ["Hf3–O114", "Hf3–H226", "Hf3–H227", "Hf6–H227", "Hf20–H226", "Hf35–O43"]}, "barrier_eV": {"HSE06": 0.2, "HISS": 0.22, "r²SCAN": 0.12, "r²SCAN+rVV10": 0.13}, "reverse_barrier_eV": {"HSE06": 2.75, "HISS": 3.03, "r²SCAN": 2.63, "r²SCAN+rVV10": 2.63}, "reaction_energy_eV": {"HSE06": -2.55, "HISS": -2.81, "r²SCAN": -2.51, "r²SCAN+rVV10": -2.5}, "agreement_of_the_functionals": {"spread_of_the_barrier": "0.10 eV, or 50% of HSE06's barrier", "all_give_the_reaction_energy_one_sign": true}, "paths": {"HSE06": {"distance_along_it_angstrom": [0.0, 1.05, 2.01, 3.45, 5.62, 7.66, 9.29], "uncorrected_energy_eV": [0.0, 0.05, 0.19, -1.95, -2.69, -2.19, -2.55], "lengths_angstrom": {"Hf3–O97": [2.24, 2.25, 2.33, 2.88, 3.25, 3.27, 3.3], "Hf3–O114": [2.92, 2.94, 3.07, 2.52, 2.19, 2.32, 2.27], "Hf3–H226": [2.65, 2.52, 2.16, 1.83, 1.91, 1.87, 2.04], "Hf3–H227": [2.59, 2.59, 2.66, 2.91, 2.15, 1.89, 1.96], "Hf6–H227": [2.85, 2.75, 2.57, 1.9, 2.17, 1.86, 1.93], "Hf20–H226": [2.83, 3.1, 3.09, 3.31, 4.3, 3.19, 2.12], "Hf24–H226": [2.34, 2.36, 2.59, 2.13, 2.73, 1.98, 2.1], "Hf35–O43": [3.05, 3.05, 2.72, 2.59, 2.68, 2.55, 2.52], "Hf35–O120": [2.55, 2.57, 3.05, 3.05, 2.99, 3.12, 3.11], "H226–H227": [0.76, 0.75, 0.81, 1.78, 2.08, 1.83, 1.98]}}, "r²SCAN": {"distance_along_it_angstrom": [0.0, 1.03, 1.78, 3.1, 4.45, 6.07, 7.47], "uncorrected_energy_eV": [0.0, 0.05, 0.12, -1.81, -2.27, -2.22, -2.51], "lengths_angstrom": {"Hf3–O97": [2.25, 2.26, 2.32, 2.78, 3.29, 3.26, 3.3], "Hf3–O114": [2.85, 2.88, 2.99, 2.56, 2.27, 2.33, 2.26], "Hf3–H226": [2.63, 2.48, 2.23, 1.82, 1.86, 1.87, 2.04], "Hf3–H227": [2.55, 2.57, 2.67, 2.94, 2.18, 1.9, 1.96], "Hf6–H227": [2.85, 2.73, 2.59, 1.89, 2.03, 1.84, 1.93], "Hf20–H226": [2.83, 3.06, 3.13, 3.26, 3.87, 2.95, 2.11], "Hf24–H226": [2.33, 2.36, 2.52, 2.21, 2.04, 1.97, 2.1], "Hf35–O43": [3.05, 3.04, 2.8, 2.63, 2.69, 2.54, 2.54], "Hf35–O120": [2.54, 2.57, 2.95, 3.03, 3.0, 3.11, 3.09], "H226–H227": [0.76, 0.75, 0.79, 1.75, 1.84, 1.84, 1.98]}}}, "hydrogen's_vibrations_in_r²SCAN": {"moving_atoms_with_all_others_held": ["H226", "H227"], "harmonic_modes_per_cm": {"start": [347, 485, 580, 713, 934, 4123], "top": [277, 495, 608, 757, 816, 3413], "end": [696, 838, 944, 1216, 1517, 1763]}, "note": "The top's unstable mode needs atoms that are held here, so it isn't among these, and the top's zero-point term keeps a mode too many.", "zero_point_energy_to_add_eV": {"barrier": {"H": -0.051, "D": -0.036}, "reverse_barrier": {"H": -0.038, "D": -0.027}, "reaction_energy": {"H": -0.013, "D": -0.009}}}, "rates": {"about": "Estimates as (kT/h) exp(−barrier/kT), with any zero-point term above, and with no entropy or tunnelling. They are for atoms that already lie as at that end, so the supply of a reactant isn't in them. A barrier under 0.15 eV has none, nor has a path with no top between its ends, or an end that is held or that lies over a dip. The isotope ratio is from the harmonic partition functions of the modes above. An error of 0.1 eV is a factor of 18 at 125 °C, and of 6 at 400 °C.", "reverse at 125 °C": {"log10_per_second": {"r²SCAN": -19.9, "r²SCAN+rVV10": -19.9}, "spread_in_decades": 2.7, "rate_over_that_with_D_for_every_moving_H": 1.0}, "reverse at 400 °C": {"log10_per_second": {"r²SCAN": -6.3, "r²SCAN+rVV10": -6.3}, "spread_in_decades": 1.6, "rate_over_that_with_D_for_every_moving_H": 0.9}}, "electrons_in_HSE06": {"gap of amorphous HfO₂, eV": 5.55, "start": {"iao_charges": {"H226": -0.01, "H227": 0.09, "Hf3": 1.16, "Hf24": 1.59, "Hf6": 1.55}, "localised orbitals over the valence edge of amorphous HfO₂": [{"eV": 3.52, "spin": "both", "filling": 1.0, "largest_shares": {"Hf3": 0.26, "Hf2": 0.16, "Hf35": 0.09, "O108": 0.07}}]}, "top": {"iao_charges": {"H226": 0.07, "H227": -0.07, "Hf3": 1.02, "Hf24": 1.58, "Hf6": 1.56}, "localised orbitals over the valence edge of amorphous HfO₂": [{"eV": 3.76, "spin": "both", "filling": 1.0, "largest_shares": {"Hf3": 0.29, "Hf2": 0.15, "H226": 0.08, "H227": 0.06}}, {"eV": 5.36, "spin": "both", "filling": 0.0, "largest_shares": {"H227": 0.14, "H226": 0.11, "Hf24": 0.1, "Hf6": 0.08}}]}, "end": {"iao_charges": {"H226": -0.3, "H227": -0.3, "Hf3": 1.43, "Hf24": 1.58, "Hf6": 1.5}, "localised orbitals over the valence edge of amorphous HfO₂": [{"eV": 0.62, "spin": "both", "filling": 1.0, "largest_shares": {"H227": 0.28, "H226": 0.16, "O79": 0.16, "O222": 0.05}}, {"eV": 5.61, "spin": "both", "filling": 0.0, "largest_shares": {"Hf3": 0.12, "Hf6": 0.06, "H227": 0.05, "Hf38": 0.04}}]}}, "ends_in_HSE06": {"start": [{"atom": "H226", "bonds_angstrom": {"H227": 0.758, "Hf24": 2.342}, "bond_angles_degrees": [87.8]}, {"atom": "H227", "bonds_angstrom": {"H226": 0.758}}, {"atom": "Hf3", "bonds_angstrom": {"O78": 1.942, "O79": 2.029, "O120": 2.113, "O97": 2.24, "O109": 2.248}}, {"atom": "Hf24", "bonds_angstrom": {"O72": 1.908, "O222": 1.983, "O162": 2.096, "O191": 2.125, "O195": 2.126, "H226": 2.342}}, {"atom": "Hf6", "bonds_angstrom": {"O107": 1.977, "O119": 1.998, "O171": 2.123, "O98": 2.128, "O77": 2.151, "O191": 2.325}}], "end": [{"atom": "H226", "bonds_angstrom": {"Hf3": 2.042, "Hf24": 2.105, "Hf20": 2.116}, "bond_angles_degrees": [97.2, 120.2, 137.7]}, {"atom": "H227", "bonds_angstrom": {"Hf6": 1.933, "Hf3": 1.961}, "bond_angles_degrees": [145.7]}, {"atom": "Hf3", "bonds_angstrom": {"H227": 1.961, "O78": 2.03, "H226": 2.042, "O79": 2.062, "O120": 2.064, "O109": 2.248, "O114": 2.269}}, {"atom": "Hf24", "bonds_angstrom": {"O72": 1.924, "O222": 1.993, "O162": 2.099, "H226": 2.105, "O191": 2.135, "O195": 2.168}}, {"atom": "Hf6", "bonds_angstrom": {"H227": 1.933, "O107": 2.022, "O119": 2.088, "O98": 2.14, "O171": 2.171, "O77": 2.177, "O191": 2.287}}]}, "near_atoms_in_HSE06_angstrom": {"start": {"H227": [-0.63, -0.11, 0.31], "H226": [0.0, 0.16, -0.01], "Hf24": [0.97, 0.22, 2.12], "O107": [1.36, -0.88, -1.75], "O191": [0.56, -1.8, 1.61], "Hf6": [0.77, -2.4, -0.63], "O195": [2.43, 0.61, 0.62], "O222": [0.55, 2.08, 1.57], "O109": [-0.01, 2.01, -1.64], "Hf3": [-1.92, 0.82, -1.73], "O79": [-2.23, -0.96, -0.8], "Hf20": [1.68, 2.43, -0.26], "O162": [-1.01, 0.3, 2.83], "O114": [-2.06, 2.18, 0.85], "O120": [-0.8, -0.24, -3.17], "O106": [2.54, 1.31, -1.87], "O77": [2.82, -2.15, -0.01], "O171": [-0.58, -2.97, -2.16], "O98": [-0.21, -4.11, 0.16], "O72": [2.16, 0.16, 3.61], "O78": [-3.64, 1.67, -1.47], "Hf35": [-2.39, -2.13, -2.5], "O119": [1.74, -3.85, -1.61], "O43": [-2.93, -3.51, 0.16], "O97": [-2.07, 2.12, -3.55], "Hf25": [-3.56, 3.23, -0.23], "O180": [1.7, -4.1, 1.7], "Si126": [3.72, -0.32, 3.55], "Hf2": [-2.36, 0.23, -4.6], "Hf34": [1.49, -5.27, -0.17]}, "top, those over 0.1 Å from the start": {"H227": [0.0, 0.0, 0.0], "H226": [-0.67, 0.45, 0.03], "O79": [-2.34, -1.02, -0.94], "O114": [-2.09, 2.22, 0.95], "O120": [-0.72, -0.11, -3.23], "Hf35": [-2.53, -2.43, -2.4], "O43": [-2.95, -3.53, 0.05]}, "end, those over 0.1 Å from the start": {"H227": [-0.61, -0.98, -0.29], "H226": [0.26, 0.76, 0.1], "Hf24": [0.93, 0.23, 2.02], "O107": [1.39, -0.92, -1.86], "O195": [2.56, 0.61, 0.65], "O222": [0.71, 2.2, 1.84], "O109": [0.04, 2.17, -1.68], "Hf3": [-1.46, 0.65, -0.99], "O79": [-2.71, -0.99, -0.88], "Hf20": [1.62, 2.36, -0.22], "O114": [-1.93, 2.0, 0.78], "O120": [-0.96, 0.08, -2.91], "O72": [2.14, 0.03, 3.51], "O78": [-3.23, 1.5, -1.49], "Hf35": [-2.6, -2.46, -2.23], "O43": [-2.95, -3.59, 0.0], "O97": [-2.14, 2.31, -3.75], "Hf25": [-3.49, 3.08, -0.32], "Hf2": [-2.29, 0.4, -4.52]}}, "run_times": ["r²SCAN relaxation in our DFT code (225 atoms): 109 s on 16 vCPUs (AMD EPYC).", "r²SCAN single point with a search for lower states in our DFT code, 7 runs (224 to 226 atoms): 203 to 929 s each on 16 vCPUs (AMD EPYC, Intel Xeon).", "sketches of the reaction's routes from a model of springs: 4 s on 2 vCPUs (AMD EPYC).", "searches for saddles and their ends with a learned potential, and not DFT (226 atoms): 20 s on one shared H100.", "search of the reaction's routes with the learned potential PET-MAD (226 atoms): 902 s on 16 vCPUs (AMD EPYC).", "r²SCAN single point in our DFT code, 2 runs (226 atoms): 49 to 73 s each on 16 vCPUs (AMD EPYC).", "r²SCAN relaxation of a reaction's end in our DFT code, 3 runs (224 to 226 atoms): 249 to 464 s each on 16 vCPUs (AMD EPYC, AMD EPYC 9755, Intel Xeon 6975P-C).", "r²SCAN elastic band in our DFT code (226 atoms): 3,931 s on 16 vCPUs (AMD EPYC 9755).", "HSE06 relaxation in our DFT code (225 atoms): 633 s on 16 vCPUs (AMD EPYC).", "HSE06 single point with a search for lower states in our DFT code (225 atoms): 48 s on one H200.", "HSE06 relaxation of a reaction's end in our DFT code, 2 runs (226 atoms): 1,181 to 1,281 s each on 16 vCPUs (Intel Xeon).", "HSE06 elastic band in our DFT code (226 atoms): 10,616 s on 32 vCPUs (AMD EPYC 9755).", "HSE06 single point with a search for lower states in our DFT code, 4 runs (226 atoms): 1,232 to 4,676 s each on 32 vCPUs (AMD EPYC, AMD EPYC 9755, Intel Xeon).", "HSE06 single point with a search for lower states in our DFT code, 2 runs (224 to 226 atoms): 48 to 52 s each on one H100.", "HSE06 relaxation of a reaction's end in our DFT code (224 atoms): 20 s on one H100.", "HISS single point with a search for lower states in our DFT code, 5 runs (226 atoms): 1,657 to 3,768 s each on 32 vCPUs (AMD EPYC, AMD EPYC 9755, Intel Xeon).", "HISS single point with a search for lower states in our DFT code (225 atoms): 75 s on one H200.", "HISS single point with a search for lower states in our DFT code (224 atoms): 71 s on one H100.", "RPBE single point with a search for lower states in our DFT code, 7 runs (224 to 226 atoms): 91 to 552 s each on 16 vCPUs (AMD EPYC, Intel Xeon, Intel Xeon 6975P-C).", "r²SCAN+rVV10 single point with a search for lower states in our DFT code, 7 runs (224 to 226 atoms): 117 to 1,160 s each on 16 vCPUs (AMD EPYC, AMD EPYC 9R45, Intel Xeon, Intel Xeon 6975P-C).", "r²SCAN displacements of hydrogen in our DFT code, 3 runs (226 atoms): 395 to 592 s each on 16 vCPUs (Intel Xeon)."]}